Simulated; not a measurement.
{"formula": "C16H12Ag2N8", "space_group": "P-1", "property": "dielectric response", "method": {"name": "r²SCAN perturbation theory for the field, and r²SCAN+rVV10 finite displacements for the vibrations, at 0 K", "program": "dft", "known_error": "In our tests against measurements, in r²SCAN, electronic permittivities under 5, in transition metals' compounds, were typically 10% off (4 crystals), and static ones under 20 were 4% off (85, mostly measured at room temperature), but no tested crystal was molecular or hydrogen-bonded."}, "notes": ["Harmonic stretches of bonds to H lie several per cent above the real ones.", "Any group that turns in the real crystal, and would add to the static permittivity, is held here in one orientation.", "The indices and the reflectance, at normal incidence, hold well below the gap and above the vibrations, and the polarisability is by Clausius and Mossotti's relation. A single permittivity is a mean over directions, and the single index and the reflectance follow from the mean electronic permittivity. The principal indices are listed lowest first, and the birefringence is their spread.", "Tensors have x along a and y in the plane of a and b, and a Born tensor is that of the atom at its site's listed position, with a row for each direction of the field. An element's sites are numbered in the structure's order.", "The listed frequencies are harmonic, at Γ and transverse, with each degenerate set given once. Stability away from Γ wasn't calculated.", "The remaining notes are on the crystal's structure and ground state.", "The gap in r²SCAN+rVV10 is typically 20 to 30% too narrow, by our tests."], "structure": {"cell": {"a": 7.077, "b": 8.074, "c": 8.192, "alpha": 88.59, "beta": 71.57, "gamma": 72.58}, "sites": [["Ag", "2i", 0.0347, 0.3822, 0.2099], ["C", "2i", 0.1969, 0.8168, 0.4811], ["C", "2i", 0.2298, 0.9724, 0.0146], ["C", "2i", 0.2762, 0.6655, 0.0066], ["C", "2i", 0.3437, 0.805, 0.9361], ["C", "2i", 0.3556, 0.6498, 0.4893], ["C", "2i", 0.3613, 0.2597, 0.7294], ["C", "2i", 0.434, 0.3876, 0.6122], ["C", "2i", 0.4814, 0.2183, 0.2117], ["N", "2i", 0.1338, 0.1115, 0.0794], ["N", "2i", 0.2147, 0.5534, 0.0705], ["N", "2i", 0.2934, 0.5376, 0.6007], ["N", "2i", 0.335, 0.2348, 0.3336], ["H", "2i", 0.0402, 0.803, 0.5249], ["H", "2i", 0.1986, 0.92, 0.5646], ["H", "2i", 0.1909, 0.2992, 0.7783], ["H", "2i", 0.2287, 0.8607, 0.351], ["H", "2i", 0.4183, 0.2487, 0.8399], ["H", "2i", 0.4193, 0.1307, 0.661]], "relaxed_in": "r²SCAN+rVV10", "starting_structure": "a measured one from the Crystallography Open Database"}, "values": {"static_permittivity": 3.93, "electronic_permittivity": 3.02, "ionic_permittivity": 0.91, "refractive_index": 1.74, "principal_refractive_indices": [1.522, 1.827, 1.846], "birefringence": 0.325, "reflectance_below_the_gap": 0.073, "electronic_polarisability_Å3_per_formula_unit": 40.6, "static_permittivity_tensor": [[4.09, -0.29, -0.28], [-0.29, 4.19, -0.16], [-0.28, -0.16, 3.52]], "electronic_permittivity_tensor": [[2.88, 0.01, -0.53], [0.01, 3.38, -0.04], [-0.53, -0.04, 2.81]], "born_charges_e": [{"site": "Ag", "mean": 1.01, "tensor": [[1.18, -0.23, -0.07], [0.01, 1.01, 0], [-0.21, 0.17, 0.83]]}, {"site": "C1", "mean": -0.09, "tensor": [[0.02, 0.15, 0.11], [0.06, -0.28, -0.06], [-0.04, 0.04, 0.01]]}, {"site": "C2", "mean": 0.7, "tensor": [[0.17, -0.28, 0.12], [-0.41, 1.67, 0.85], [0.08, 0.58, 0.25]]}, {"site": "C3", "mean": 0.74, "tensor": [[0.65, 0.8, -0.18], [0.66, 1.33, -0.8], [-0.08, -0.55, 0.25]]}, {"site": "C4", "mean": -0.81, "tensor": [[-0.57, -0.19, 0.46], [-0.01, -1.17, -0.16], [0.28, -0.01, -0.69]]}, {"site": "C5", "mean": 0.2, "tensor": [[0.2, -0.13, -0.08], [-0.85, 0.47, 0.63], [0.37, -0.08, -0.07]]}, {"site": "C6", "mean": -0.1, "tensor": [[0.07, -0.01, 0.05], [0, -0.24, 0.2], [-0.05, 0.16, -0.14]]}, {"site": "C7", "mean": 0.19, "tensor": [[0, 0.11, 0.11], [0.91, 0.13, -0.58], [-0.28, 0, 0.43]]}, {"site": "C8", "mean": 0.65, "tensor": [[0.78, -0.1, -0.99], [-0.15, -0.2, 0.15], [-0.77, 0.07, 1.37]]}, {"site": "N1", "mean": -0.78, "tensor": [[-0.52, 0.07, -0.03], [0.15, -1.3, -0.39], [0.05, -0.28, -0.51]]}, {"site": "N2", "mean": -0.79, "tensor": [[-0.8, -0.25, 0.12], [-0.34, -1.02, 0.42], [0.09, 0.13, -0.55]]}, {"site": "N3", "mean": -0.32, "tensor": [[-0.38, 0.01, 0.09], [-0.04, -0.19, -0.12], [0.03, -0.1, -0.39]]}, {"site": "N4", "mean": -0.87, "tensor": [[-1.02, 0.1, 0.39], [0.04, -0.51, -0.1], [0.37, 0, -1.07]]}, {"site": "H1", "mean": 0.08, "tensor": [[0.02, -0.04, -0.01], [0.05, 0.09, 0.02], [0.01, 0.01, 0.14]]}, {"site": "H2", "mean": 0.03, "tensor": [[0.06, 0.02, -0.07], [-0.02, -0.04, -0.1], [-0.06, -0.1, 0.08]]}, {"site": "H3", "mean": 0.06, "tensor": [[-0.02, 0.03, 0], [-0.02, 0.11, 0], [0.07, 0.02, 0.1]]}, {"site": "H4", "mean": 0.02, "tensor": [[0.06, 0.02, 0], [0.04, 0.07, 0.09], [0.05, 0.01, -0.08]]}, {"site": "H5", "mean": 0.05, "tensor": [[0.05, -0.03, -0.02], [-0.04, 0.09, 0.05], [-0.02, 0.02, 0.01]]}, {"site": "H6", "mean": 0.02, "tensor": [[0.05, -0.02, 0.01], [-0.05, -0.03, -0.1], [0.11, -0.09, 0.05]]}], "infrared_active_frequencies_cm-1": [61, 67, 85, 90, 110, 120, 125, 126, 131, 164, 178, 179, 189, 215, 218, 225, 349, 368, 404, 467, 479, 493, 571, 608, 618, 626, 689, 700, 844, 996, 1012, 1019, 1061, 1250, 1259, 1268, 1275, 1378, 1391, 1415, 1426, 1458, 1469, 1479, 1484, 2217, 2229, 2285, 3002, 3019, 3077, 3084, 3116, 3119], "permittivity_that_each_adds": [0.14, 0.16, 0.02, 0.1, 0.04, 0.01, 0.06, 0.02, 0.11, 0.03, 0.07, 0.02, 0.04, 0.0, 0.0, 0.01, 0.0, 0.0, 0.0, 0.0, 0.0, 0.0, 0.01, 0.0, 0.0, 0.0, 0.0, 0.0, 0.0, 0.0, 0.0, 0.0, 0.0, 0.0, 0.0, 0.0, 0.0, 0.0, 0.0, 0.0, 0.0, 0.0, 0.0, 0.0, 0.0, 0.01, 0.01, 0.0, 0.0, 0.0, 0.0, 0.0, 0.0, 0.0], "other_optical_frequencies_cm-1": [37, 47, 68, 79, 81, 96, 105, 110, 127, 131, 142, 149, 162, 175, 197, 214, 231, 305, 353, 390, 408, 475, 482, 494, 555, 562, 574, 616, 627, 690, 759, 771, 1004, 1028, 1052, 1065, 1141, 1261, 1275, 1318, 1392, 1404, 1436, 1444, 1457, 1478, 1565, 1596, 2213, 2233, 2284, 3003, 3018, 3076, 3084, 3116, 3118], "highest_polar_longitudinal_frequency_cm-1": 3119}, "ground_state": {"method": "r²SCAN+rVV10", "program": "dft", "energy_above_hull_meV_per_atom": 315, "magnetic_order": "none"}, "notes_on_the_results": {"notes": ["Light that passes straight through the layers has indices of 1.821 and 1.827, which differ by 0.006.", "For a field straight across the layers the static permittivity is 3.56. Of the 0.91 that the ions add to the mean permittivity, 0.16 comes from the vibration at 67 cm⁻¹ (kinetic energy 58% N and 31% C), 0.14 from that at 61 cm⁻¹ (51% Ag, 33% C and 13% N) and 0.11 from that at 131 cm⁻¹ (61% N, 24% C and 14% Ag). The polar vibrations' mean frequency, weighted by what each adds and taken over inverse squares, is 91 cm⁻¹.", "The lowest optical vibration's kinetic energy is 84% Ag, and the highest one's 91% H.", "The structure's symmetry forbids piezoelectricity.", "The remaining notes are on the crystal's structure and ground state.", "Its volume ends 8% smaller and its cell's c ends 6% shorter than in the measured structure from which it began. The calculation leaves out thermal and zero-point expansion."]}, "run_times": {"this_property": ["r²SCAN+rVV10 finite-difference Γ-point phonons with their ground state (38 atoms, 36 k-points): 15 min on 16 vCPUs (Intel Xeon).", "r²SCAN DFPT permittivity and Born charges with their ground state (38 atoms, 36 k-points, further k-points of its own for the field's response): 25 s on 16 vCPUs (Intel Xeon).", "Together these used 4.1 vCPU-hours."]}}